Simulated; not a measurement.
{"material": "amorphous SiO₂/largely crystalline HfO₂ with an oxide layer of 50% Sr and 50% Ta", "family": "dipole layers between amorphous silica and largely crystalline hafnia", "design": {"dopant": "Ta", "codopant": "Sr", "share": 50}, "added_cations_1e14_per_cm2": {"Sr": 3.63, "Ta": 3.63}, "method": "Learned potentials made this structure. NEP89 quenched the two films, and PET-MAD relaxed them, and then, with every mass set to 25 u, melted the middle of the stack at 5000 K, held it at 3200 K for 4.5 ps, cooled it to 1400 K in 9 ps and then to 100 K, and relaxed it. r²SCAN at 500 eV (PAW, Γ point, dipole correction) then relaxed it for up to 12 steps, towards 0.12 eV/Å. Atoms tagged 0 stayed where the potentials put them, and those tagged 2 moved as one body. The undoped stacks' and crystalline oxides' values were calculated beforehand in the DFT code, with the same PAW files. A threshold shift is the vacuum step of a blank, which is the same stack with a layer of HfO₂, less this stack's.", "check_against_measurements": "This method missed its check: for six elements, differences between mean shifts were 0.32 V off, where 0.25 was allowed and predicting no change gives 0.44. That supports a large change's direction, and not its size. The other quantities are unchecked. Measured with Sr alone, in other stacks: the most negative of five caps of unknown dose (Kirsch et al., Applied Physics Letters, 2008), whose shifts were 0.25 to 0.6 V in size (Sivasubramani et al., VLSI Symposium 2007).", "limits": "There is no silicon channel, gate metal or fixed charge, and the layer was put at the interface by hand. The potentials have no explicit long-range electrostatics. PET-MAD's energies favour large dipoles more than r²SCAN's do, so it probably exaggerates differences between layers. The slab's free faces can set its gap. The melt's height is fixed by an assumed volume for each oxide, which the added thickness mostly repeats.", "note": "This is one small glass. Its step scatters from glass to glass by 0.6 to 1.2 V, depending on the layer, so only the mean of many is a prediction. A state's shares are as the DFT code divides it among the atoms, and another division would give other shares.", "zero_of_the_shifts": "The blank only adds HfO₂ to HfO₂, which should shift nothing, yet its vacuum step lies 0.26 ± 0.05 V from that of the stack with no layer, for an unknown cause. So the zero of these shifts is unsure by about that much, and those from the blank were mostly more negative than the measured ones.", "threshold_shift_of_all_cells_V": {"mean": -0.627, "standard_error": 0.074, "cells": 128, "mean_from_the_stack_with_no_layer": -0.362}, "r2SCAN": {"vacuum_step_hafnia_less_silica_eV": -1.139, "slab_gap_eV": 4.05, "highest_filled_state_shares": {"O": 0.95, "Si": 0.0, "Hf": 0.01, "Sr": 0.02, "Ta": 0.02}, "lowest_empty_state_shares": {"O": 0.4, "Si": 0.0, "Hf": 0.59, "Sr": 0.0, "Ta": 0.01}, "threshold_shift_V": 0.223, "largest_force_left_eV_per_angstrom": 0.087, "dopants": {"Sr": {"effective_coordination_number": 5.52, "oxygen_bond_angstrom": 2.581, "share_of_its_oxygens_on_Si": 0.05, "share_of_its_oxygens_on_Hf": 0.68}, "Ta": {"effective_coordination_number": 4.81, "oxygen_bond_angstrom": 1.938, "share_of_its_oxygens_on_Si": 0.09, "share_of_its_oxygens_on_Hf": 0.68}}, "Si_O_Si_bridges": 48, "oxygens_on_one_Si": 1, "O_O_bonds": 0}, "structure_from_the_learned_potentials": {"cell_angstrom": [10.5, 10.5, 30.0], "elements": "O O O O O O O O O O Si O O Si O Si O Si Si Si O O Si O Si Si O O O O O O O O O Si Si Si Si O O O O Si Si Si Si O O O O O O Si O Si Si Si O Si Si O O O Si O O O O O O O O O Hf O O Hf O O O O Hf Hf O Hf Hf O O O O O O O Hf Hf Hf O O O Hf O O O O Hf O O O O O Hf Hf O O O O Hf O O O Hf Hf O O Hf Hf O O O Hf O Hf O O Hf Hf O Hf O Hf O O O O O O Sr O Ta Sr O Ta O O Ta Ta Sr O O O Sr O O O O", "tags": "1111110101100110011011001100011111101000000011001010110101000101010000002122121222221111211211111221122111122212122222112121221122222111112122111111111111111111111111", "positions_angstrom": [[1.886, 5.54, 12.513], [4.403, 6.646, 13.02], [9.514, 10.308, 11.04], [1.453, 0.402, 10.023], [10.181, 4.824, 11.152], [2.886, 0.615, 17.422], [4.453, 9.65, 7.022], [10.001, 0.892, 13.482], [8.537, 1.467, 6.573], [8.763, 6.941, 11.108], [3.519, 5.497, 12.204], [7.376, 3.233, 5.26], [0.946, 4.693, 7.262], [3.784, 2.409, 12.499], [5.866, 10.49, 10.787], [6.876, 3.673, 9.184], [5.668, 2.308, 6.785], [5.968, 0.138, 12.391], [1.716, 1.956, 10.474], [7.638, 4.477, 6.301], [7.615, 4.659, 10.252], [6.952, 2.129, 9.706], [7.037, 1.801, 6.045], [3.736, 7.984, 9.081], [0.754, 2.133, 13.497], [10.461, 10.313, 9.745], [4.227, 7.091, 6.674], [0.634, 2.072, 6.854], [2.06, 8.692, 7.155], [9.219, 8.792, 13.013], [4.084, 4.021, 12.642], [3.831, 5.811, 10.621], [7.538, 0.354, 12.846], [0.782, 2.192, 11.764], [9.732, 6.126, 13.4], [10.15, 5.696, 7.286], [8.676, 7.3, 12.71], [1.544, 3.213, 7.591], [5.978, 0.838, 9.432], [6.539, 0.26, 5.668], [0.088, 8.867, 8.988], [5.784, 6.479, 8.651], [7.687, 3.846, 7.799], [4.573, 2.698, 7.911], [5.638, 7.643, 12.555], [4.729, 6.931, 9.814], [0.469, 8.68, 7.406], [9.09, 5.178, 6.16], [5.634, 7.642, 10.942], [5.279, 3.87, 8.826], [5.463, 9.206, 13.032], [10.352, 9.984, 6.63], [3.242, 2.166, 10.999], [9.101, 10.368, 12.586], [9.738, 0.863, 8.76], [0.318, 5.018, 12.628], [5.798, 6.813, 7.043], [9.001, 5.55, 10.288], [4.536, 1.378, 8.867], [9.944, 0.983, 7.16], [3.575, 8.362, 7.492], [7.015, 9.787, 16.379], [6.461, 5.6, 6.214], [0.176, 3.713, 13.554], [6.073, 9.755, 6.885], [5.079, 1.452, 12.768], [9.519, 5.755, 8.779], [6.605, 8.215, 6.733], [3.15, 3.108, 7.25], [6.627, 10.364, 8.301], [1.504, 2.949, 9.179], [10.481, 7.232, 6.888], [4.706, 1.414, 22.922], [0.328, 4.771, 15.997], [1.204, 8.135, 24.312], [1.201, 9.389, 22.729], [9.984, 0.006, 21.036], [6.452, 5.55, 23.212], [0.934, 1.932, 15.204], [1.206, 6.663, 22.924], [6.452, 4.176, 24.682], [8.2, 9.391, 22.729], [9.953, 5.552, 23.212], [4.705, 2.883, 24.314], [6.858, 2.032, 17.692], [1.175, 3.783, 20.556], [9.094, 5.706, 15.646], [4.649, 1.845, 15.468], [8.203, 6.666, 22.922], [6.608, 2.756, 20.537], [1.176, 7.492, 19.167], [1.206, 4.138, 22.732], [6.684, 7.17, 17.299], [9.55, 9.849, 17.371], [3.128, 6.703, 19.07], [1.186, 8.967, 20.669], [3.004, 1.196, 19.369], [2.955, 1.736, 24.74], [2.953, 4.177, 24.69], [4.622, 2.495, 19.068], [8.229, 4.006, 20.663], [9.948, 1.737, 24.739], [2.955, 6.987, 24.74], [6.378, 5.264, 21.074], [7.74, 4.4, 15.8], [6.491, 6.655, 19.276], [1.214, 10.249, 19.127], [6.453, 9.427, 24.687], [8.204, 1.419, 22.913], [4.703, 6.666, 22.92], [3.022, 8.008, 20.755], [9.951, 0.301, 23.213], [4.616, 3.979, 20.555], [6.452, 6.985, 24.739], [9.953, 6.987, 24.738], [4.709, 9.39, 22.727], [4.7, 4.138, 22.731], [2.953, 0.301, 23.212], [8.246, 8.005, 19.023], [9.731, 2.703, 20.325], [1.202, 1.414, 22.929], [4.772, 9.138, 20.658], [4.705, 8.135, 24.312], [9.881, 7.963, 20.866], [2.954, 9.428, 24.681], [8.203, 2.885, 24.308], [10.068, 0.969, 19.017], [6.408, 0.06, 21.109], [8.203, 4.143, 22.726], [6.458, 1.734, 24.736], [8.202, 8.136, 24.313], [9.952, 4.179, 24.683], [6.456, 0.298, 23.211], [2.872, 5.234, 20.843], [9.672, 6.799, 17.302], [9.891, 6.551, 19.31], [8.214, 9.278, 20.666], [6.529, 8.013, 20.856], [1.203, 2.887, 24.316], [3.035, 0.014, 21.046], [2.954, 5.549, 23.216], [9.948, 9.428, 24.684], [10.026, 5.22, 21.045], [8.554, 7.656, 15.27], [9.911, 2.276, 17.437], [2.924, 2.74, 20.873], [4.897, 10.476, 19.053], [5.388, 3.782, 16.742], [3.01, 7.296, 17.236], [2.909, 1.306, 15.623], [1.243, 8.872, 16.819], [0.878, 4.81, 18.74], [8.162, 8.456, 16.944], [8.089, 0.374, 19.305], [2.84, 10.023, 15.146], [0.9, 3.505, 17.202], [6.33, 1.314, 19.277], [8.327, 1.381, 15.83], [2.556, 2.018, 13.522], [7.09, 7.097, 13.066], [4.8, 5.266, 18.948], [4.717, 9.034, 16.713], [2.672, 3.237, 16.761], [4.811, 7.855, 19.057], [8.152, 5.298, 19.148], [1.323, 2.319, 19.025]]}, "structure_after_r2SCAN": {"cell_angstrom": [10.5, 10.5, 30.0], "elements": "O O O O O O O O O O Si O O Si O Si O Si Si Si O O Si O Si Si O O O O O O O O O Si Si Si Si O O O O Si Si Si Si O O O O O O Si O Si Si Si O Si Si O O O Si O O O O O O O O O Hf O O Hf O O O O Hf Hf O Hf Hf O O O O O O O Hf Hf Hf O O O Hf O O O O Hf O O O O O Hf Hf O O O O Hf O O O Hf Hf O O Hf Hf O O O Hf O Hf O O Hf Hf O Hf O Hf O O O O O O Sr O Ta Sr O Ta O O Ta Ta Sr O O O Sr O O O O", "tags": "1111110101100110011011001100011111101000000011001010110101000101010000002122121222221111211211111221122111122212122222112121221122222111112122111111111111111111111111", "positions_angstrom": [[1.877, 5.569, 12.508], [4.384, 6.656, 13.02], [9.52, 10.324, 11.019], [1.469, 0.394, 9.999], [10.188, 4.853, 11.134], [2.818, 0.659, 17.362], [4.453, 9.65, 7.022], [9.967, 0.909, 13.447], [8.537, 1.467, 6.573], [8.731, 6.948, 11.09], [3.507, 5.508, 12.198], [7.376, 3.233, 5.26], [0.946, 4.693, 7.262], [3.772, 2.419, 12.483], [5.851, 10.477, 10.774], [6.876, 3.673, 9.184], [5.668, 2.308, 6.785], [5.946, 0.138, 12.374], [1.719, 1.949, 10.458], [7.638, 4.477, 6.301], [7.617, 4.654, 10.251], [6.951, 2.127, 9.703], [7.037, 1.801, 6.045], [3.736, 7.984, 9.081], [0.729, 2.137, 13.45], [10.47, 10.315, 9.737], [4.227, 7.091, 6.674], [0.634, 2.072, 6.854], [2.06, 8.692, 7.155], [9.194, 8.806, 12.959], [4.066, 4.03, 12.634], [3.826, 5.815, 10.616], [7.516, 0.367, 12.809], [0.76, 2.174, 11.724], [9.712, 6.144, 13.376], [10.15, 5.696, 7.286], [8.652, 7.31, 12.69], [1.544, 3.213, 7.591], [5.978, 0.838, 9.432], [6.539, 0.26, 5.668], [0.088, 8.867, 8.988], [5.784, 6.479, 8.651], [7.687, 3.846, 7.799], [4.573, 2.698, 7.911], [5.621, 7.646, 12.548], [4.727, 6.931, 9.813], [0.469, 8.68, 7.406], [9.09, 5.178, 6.16], [5.626, 7.647, 10.938], [5.279, 3.87, 8.826], [5.449, 9.21, 13.027], [10.352, 9.984, 6.63], [3.24, 2.181, 10.98], [9.076, 10.383, 12.554], [9.738, 0.863, 8.76], [0.31, 5.042, 12.613], [5.798, 6.813, 7.043], [8.992, 5.557, 10.284], [4.536, 1.378, 8.867], [9.944, 0.983, 7.16], [3.575, 8.362, 7.492], [6.952, 9.837, 16.268], [6.461, 5.6, 6.214], [0.172, 3.719, 13.5], [6.073, 9.755, 6.885], [5.064, 1.456, 12.741], [9.519, 5.755, 8.779], [6.605, 8.215, 6.733], [3.15, 3.108, 7.25], [6.627, 10.364, 8.301], [1.504, 2.949, 9.179], [10.481, 7.232, 6.888], [4.619, 1.472, 22.839], [0.221, 4.784, 15.925], [1.117, 8.193, 24.229], [1.114, 9.446, 22.645], [9.903, 0.069, 20.952], [6.365, 5.608, 23.128], [0.908, 1.941, 15.154], [1.119, 6.721, 22.841], [6.365, 4.233, 24.598], [8.113, 9.448, 22.646], [9.866, 5.61, 23.128], [4.618, 2.941, 24.23], [6.76, 2.083, 17.604], [1.088, 3.842, 20.482], [9.006, 5.752, 15.601], [4.579, 1.948, 15.385], [8.116, 6.724, 22.838], [6.537, 2.825, 20.449], [1.094, 7.553, 19.09], [1.119, 4.195, 22.649], [6.606, 7.239, 17.213], [9.483, 9.901, 17.286], [3.052, 6.757, 19.002], [1.105, 9.025, 20.589], [2.921, 1.259, 19.3], [2.868, 1.793, 24.656], [2.866, 4.234, 24.607], [4.538, 2.554, 19.011], [8.147, 4.075, 20.585], [9.862, 1.795, 24.656], [2.868, 7.045, 24.656], [6.291, 5.331, 20.988], [7.649, 4.454, 15.727], [6.412, 6.721, 19.206], [1.132, 10.305, 19.047], [6.366, 9.485, 24.604], [8.117, 1.476, 22.83], [4.616, 6.723, 22.837], [2.942, 8.07, 20.678], [9.864, 0.359, 23.129], [4.531, 4.04, 20.474], [6.365, 7.042, 24.655], [9.866, 7.044, 24.654], [4.622, 9.448, 22.644], [4.613, 4.196, 22.647], [2.866, 0.359, 23.128], [8.17, 8.076, 18.938], [9.637, 2.771, 20.238], [1.115, 1.471, 22.845], [4.687, 9.2, 20.574], [4.618, 8.192, 24.228], [9.794, 8.027, 20.797], [2.867, 9.486, 24.597], [8.116, 2.943, 24.225], [9.989, 1.026, 18.938], [6.32, 0.13, 21.025], [8.116, 4.2, 22.643], [6.371, 1.792, 24.653], [8.115, 8.193, 24.23], [9.865, 4.236, 24.6], [6.369, 0.356, 23.128], [2.781, 5.293, 20.745], [9.585, 6.846, 17.239], [9.812, 6.617, 19.246], [8.132, 9.343, 20.582], [6.453, 8.079, 20.774], [1.116, 2.944, 24.233], [2.951, 0.074, 20.967], [2.867, 5.606, 23.133], [9.861, 9.486, 24.601], [9.94, 5.283, 20.967], [8.515, 7.711, 15.185], [9.829, 2.317, 17.354], [2.836, 2.802, 20.802], [4.823, 10.536, 18.969], [5.305, 3.865, 16.675], [2.936, 7.307, 17.16], [2.862, 1.344, 15.571], [1.189, 8.912, 16.756], [0.781, 4.86, 18.664], [8.101, 8.516, 16.85], [8.004, 0.438, 19.224], [2.844, 10.06, 15.085], [0.82, 3.545, 17.146], [6.243, 1.38, 19.198], [8.217, 1.462, 15.749], [2.526, 2.019, 13.471], [7.069, 7.087, 13.054], [4.726, 5.323, 18.868], [4.673, 9.012, 16.614], [2.59, 3.283, 16.71], [4.732, 7.916, 18.977], [8.07, 5.366, 19.07], [1.233, 2.372, 18.959]]}, "run_times": ["melt and quench of 2 cells with the learned potential PET-MAD, 64 runs (166 atoms): 3,141 to 6,192 s each on 4 vCPUs (AMD EPYC).", "r²SCAN relaxation, 128 runs (166 atoms): 117 to 1,399 s each on 16 vCPUs (AMD EPYC, Intel Xeon).", "HSE06 single point, 4 runs (166 atoms): 472 to 750 s each on 16 vCPUs (AMD EPYC, Intel Xeon)."]}